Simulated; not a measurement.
{"formula": "Cu3O2F2", "space_group": "P2_1/c", "property": "refractive index and optical absorption", "method": {"name": "r²SCAN by independent particles, moved to HSE06's gap, without excitons, local fields, phonons or spin–orbit coupling", "program": "dft", "known_error": "We have no test on magnets, and in our tests on 54 other crystals with direct gaps over 1.2 eV, it missed the refractive index measured below the gap by 3% on average."}, "notes": ["The onsets share the error of HSE06's gap. In our tests on nine magnetic oxides of copper, HSE06's gap was always wider than the measured one, by 1.4 eV on average.", "The remaining notes are on the crystal's structure and ground state.", "r²SCAN can choose the wrong magnetic order, or give one to a crystal that really has none."], "caution": "Some of these results are doubtful; see the notes after them.", "values": {"refractive_index_at_long_wavelengths": 2.0, "electronic_permittivity": 4.0, "refractive_index_at_589_nm": 2.09, "refractive_index_at_589_nm_by_polarisation": {"at 48° from c": 2.02, "along b": 2.08, "at 22° from a": 2.17}, "birefringence_at_long_wavelengths": 0.112, "birefringence_at_589_nm": 0.145, "abbe_number": 14, "onset_of_direct_absorption_at_1_per_μm_eV": 3.7, "onset_above_band_gap_eV": 0.07, "onset_of_direct_absorption_at_10_per_μm_eV": 3.86, "direct_absorption_at_589_nm_per_μm": 0, "efficiency_of_an_ideal_solar_cell_0.5_μm_thick_by_direct_absorption_percent": 0.5}, "structure": {"cell": {"a": 5.567, "b": 6.03, "c": 5.291, "beta": 116.07}, "sites": [["Cu", "2a", 0, 0, 0], ["Cu", "4e", 0.4653, 0.1182, 0.7529], ["O", "4e", 0.3202, 0.1274, 0.0269], ["F", "4e", 0.2277, 0.6192, 0.8754]], "relaxed_in": "r²SCAN", "starting_structure": "a calculated one from the Materials Project"}, "ground_state": {"method": "r²SCAN", "program": "dft", "energy_above_hull_meV_per_atom": 43, "magnetic_order": "antiferromagnetic"}, "notes_on_the_results": {"notes": ["Every transition is moved up by 2.53 eV, which makes the least direct gap 3.70 eV, as in HSE06. The band gap in HSE06 is 3.63 eV, and without phonons nothing is absorbed between the two.", "The transition across r²SCAN's least direct gap is weak: its Kane energy 2|p|²/m is 0.07 eV, as a mean over polarisations. That is summed over the 2 transitions within about 0.03 eV of the lowest. No transition at that point up to 3.0 eV higher has a mean Kane energy of 1 eV.", "Some polarisation reaches 1 per μm at 3.70 eV, and at 3.79 eV all of them do, a spread of 0.09 eV. The first polarisation lies at 23° from a and the last at 48° from c, 88° apart.", "Up to 11 eV, the mean ε₂, smoothed, has peaks of 6.0 at 4.3 eV, 5.6 at 4.7 eV and 2.7 at 7.5 eV.", "The shift exceeds the gap that it corrects, so the strength of the absorption near the edge is uncertain. Where that absorption is strong, the index is uncertain too, even at long wavelengths. In a magnet one shift for all transitions is crude, and those within an ion's own shell, which colour many such crystals, are missing.", "The remaining notes are on the crystal's structure and ground state.", "Without a U, the gap in r²SCAN of a compound with moments on an open d shell can be several times too narrow."]}, "run_times": {"this_property": ["HSE06 single point with band energies (28 atoms, 24 k-points, bands at 7 k-points, spin-polarised): 1.7 min on 16 vCPUs (AMD EPYC).", "r²SCAN single point with independent-particle optics, 2 runs (28 atoms, 120 k-points, spin-polarised): 94 s (1 k-point for the optics, 35 empty bands) and 44 min (74 empty bands) on 16 vCPUs (AMD EPYC).", "Together these used 12 vCPU-hours."]}}